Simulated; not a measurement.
{"formula": "Mn2SnS4", "space_group": "Cmmm", "property": "orbital make-up of the electronic states", "method": {"name": "r²SCAN, with Löwdin's projections of the states", "program": "our DFT code", "known_error": "In our tests on 61 crystals, our DFT code and VASP agreed within 0.05 eV on a centre and 1 point on a share nine times in ten, but another choice of orbitals often changes a share by 10 to 60% of itself, and typically moves a centre by 0.1 eV, or by 0.3 for an early metal's d and 0.7 for a metal's p."}, "notes": ["Our DFT code projects the states on free atoms' orbitals, made orthogonal by Löwdin's method, and our own script averages over energy, so counts and shares are approximate.", "A shell's centre is the mean energy of the middle 80% of its filled states, over all its element's atoms, and its marks are the means around their 10% and 90% points. Its count includes its share of the bonds, so a formally empty shell has one too.", "Energies are from the valence-band top, and states are counted down to −12 eV, or −17 for Sn 5s, Sn 5p and S 3p. A shell may have gaps between its marks, so its centre is a mean and needn't be a level. Weight in a distant band can pull a mark far out, and the centre too.", "The shares of the highest filled and the lowest empty state are means over any states that are degenerate with them. Those within 0.3 eV can differ, since a flatter band nearby can outweigh that state.", "The rest of the states lies in shells that aren't named, such as most elements' outer s, or in no orbital, as between the atoms. Most metals' empty p shells aren't projected on, so their neighbours' counts and shares take in part of that weight.", "These states are calculated without spin–orbit coupling, which would split Sn 5p.", "The remaining notes are on the crystal's structure and ground state.", "r²SCAN can choose the wrong magnetic order, or give one to a crystal that really has none."], "caution": "The crystal's structure or ground state is in some doubt; see the notes after the results.", "structure": {"cell": {"a": 7.362, "b": 10.432, "c": 3.666}, "sites": [["Mn", "4e", 0.25, 0.25, 0], ["Sn", "2c", 0.5, 0, 0.5], ["S", "4g", 0.2564, 0, 0], ["S", "4j", 0, 0.2559, 0.5]], "relaxed_in": "r²SCAN", "starting_structure": "a calculated one from the Materials Project"}, "values": {"filled_shells": {"Mn 3d": {"electrons_per_atom": 5.3, "centre_eV": -2.69, "lower_mark_eV": -4.2, "upper_mark_eV": -0.8}, "Sn 5s": {"electrons_per_atom": 1.2, "centre_eV": -8.49, "lower_mark_eV": -14.3, "upper_mark_eV": -5.8}, "Sn 5p": {"electrons_per_atom": 2.0, "centre_eV": null, "lower_mark_eV": null, "upper_mark_eV": -2.5}, "S 3p": {"electrons_per_atom": 4.9, "centre_eV": -3.0, "lower_mark_eV": -5.4, "upper_mark_eV": -0.9}}, "shares_within_0.3_eV_of_the_valence_band_top_percent": {"S 3p": 65, "Mn 3d": 32, "the rest": 3}, "shares_within_0.3_eV_of_the_conduction_band_bottom_percent": {"S 3p": 40, "Sn 5s": 32, "Mn 3d": 19, "Sn 5p": 1, "the rest": 8}, "shares_of_the_highest_filled_state_percent": {"S 3p": 68, "Mn 3d": 28, "Sn 5s": 1, "the rest": 3}, "shares_of_the_lowest_empty_state_percent": {"S 3p": 41, "Sn 5s": 33, "Mn 3d": 18, "the rest": 8}}, "ground_state": {"method": "r²SCAN", "program": "our DFT code", "energy_above_hull_meV_per_atom": 19, "magnetic_order": "antiferromagnetic"}, "notes_on_the_results": {"notes": ["Part of Sn 5p lies far down, among the s bands, which pull its lower mark down to −13.3 eV, and can pull its centre too, which comes out at −6.83 eV, so neither is given as a value.", "The remaining notes are on the crystal's structure and ground state.", "Without a U, the gap in r²SCAN of a compound with moments on an open d shell can be several times too narrow."]}, "run_times": {"this_property": ["Our DFT code, r²SCAN single point with density of states (7 atoms, 200 k-points, 1,215-point k-mesh for the density of states, spin-polarised): 18 s on 16 vCPUs (AMD EPYC)."]}}